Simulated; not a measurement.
{"material": "amorphous Hf₆₃Si₃₇ oxide", "family": "amorphous high-κ oxides", "design": {"base": "Hf", "second": "Si", "second_percent": 37, "third": null, "third_percent": 0, "fourth": null, "fourth_percent": 0, "nitrogen": 0}, "nominal_atomic_percent": {"Hf": 21.0, "O": 66.67, "Si": 12.33}, "method": "One cell of this glass, which learned potentials quenched from the melt and DFT then relaxed. One cell's values scatter about the glass's. Springs kept the hot anions from pairing. So fast a quench leaves more disorder than a real glass has, and the composition may really crystallise or unmix. VASP then calculated the cells in r²SCAN+rVV10 at one k-point, without spin. A cell counts as relaxed if no force is over 0.15 eV/Å. A learned potential proposes how the ions follow a strain or a field, and directions in which it slides are pinned. That can leave one cell's modulus a fifth too high. The moduli are Voigt's averages, an upper bound. Neighbours are counted within 1.32 times the cation's usual distance to its three nearest anions, and their means are over the cations. The mean bond length averages each kind of bond's median. The formation energy is from the elements' crystals and molecules, whose runs had their own cutoff and k-meshes, with no correction. The electrons' responses are plain r²SCAN's. The spectrum is of independent electrons on a finer mesh, with the empty bands raised by HSE06's shift. Tauc's line is fitted where α is 30,000 to 200,000 per cm, and no gap is given where it ends well below the cells' lowest transitions. The index is at 633 nm, from ε∞ in a finite field, with that spectrum's dispersion.", "check_against_measurements": {"summary": "Against measurements on dense films and bulk glasses of oxides and oxynitrides, this method's mean error, and its root-mean-square error in a change, were: density 1% low and 5% (45 cases); Young's modulus 18% low and 21% (29 cases); index 1% high and 3% (34 cases); dielectric constant κ 3% low and 37% (76 cases); Tauc gap 13% low and 23% (31 cases, and 1 with no value). Over amorphous materials of all sorts, they were 1% high and 2% for 50 bond lengths, and 1% high and 13% for 53 coordination numbers. No formation energy or thermal conductivity was compared.", "properties": {"density": {"bar": "met", "least_change_taken_as_resolved": "12%"}, "Young's modulus": {"bar": "missed, with an error in a change of 21% (23% among films), against a bar of 11% and 64% for predicting no change", "least_change_taken_as_resolved": "26%"}, "refractive index": {"bar": "missed, with an error in a change of 4.1% among films, against a bar of 3.5% and 19% for predicting no change", "least_change_taken_as_resolved": "7%"}, "dielectric constant κ": {"bar": "missed, with an error in a change of 37% (45% among films), against a bar of 15% and 90% for predicting no change", "least_change_taken_as_resolved": "57%"}, "Tauc gap": {"bar": "missed, with an error in a change of 23%, against a bar of 9% and 39% for predicting no change", "least_change_taken_as_resolved": "26%"}, "mean bond length": {"bar": "missed, with an error in a change of 2.7% among films, against a bar of 2% and 22% for predicting no change", "least_change_taken_as_resolved": "4%"}, "mean coordination number": {"bar": "missed, with an error in a change of 13% (15% among films), against a bar of 10% and 69% for predicting no change", "least_change_taken_as_resolved": "17%"}}}, "atoms_in_the_cell": {"Hf": 21, "O": 66, "Si": 12}, "density_g_per_cm3": 6.589, "youngs_modulus_gpa": 112.819, "mean_coordination": 5.364, "mean_bond_length_angstrom": 1.971, "formation_energy_ev_per_atom": -3.406, "static_dielectric_constant": 11.517, "refractive_index": 1.86, "tauc_gap_ev": 5.736, "bulk_modulus_gpa": 81.864, "shear_modulus_gpa": 44.406, "electronic_dielectric_constant": 3.378, "hse06_gap_between_levels_at_gamma_ev": 5.752, "failures": [], "structure_from_the_learned_potential": {"cubic_cell_side_angstrom": 10.934, "positions_angstrom": {"Hf": [[8.782, 5.418, 9.858], [4.609, 1.126, 3.586], [1.597, 6.737, 5.017], [10.449, 6.916, 7.577], [5.9, 3.954, 10.737], [0.6, 3.954, 7.376], [6.076, 10.092, 6.325], [8.151, 5.298, 5.052], [2.934, 0.563, 0.328], [7.566, 6.493, 2.129], [7.401, 10.01, 1.867], [8.611, 2.014, 0.884], [0.574, 9.963, 8.217], [7.981, 8.88, 8.897], [10.246, 8.212, 0.35], [3.316, 8.382, 7.693], [6.246, 6.154, 7.609], [10.123, 2.448, 4.044], [6.568, 2.844, 7.613], [3.558, 0.832, 6.72], [8.905, 8.499, 5.349]], "O": [[4.391, 10.8, 5.099], [5.655, 1.272, 6.791], [8.176, 2.366, 2.969], [6.03, 0.011, 2.826], [10.29, 2.798, 1.893], [10.78, 8.037, 5.251], [4.067, 4.022, 9.99], [8.178, 3.872, 0.146], [6.143, 2.927, 1.513], [0.503, 2.91, 8.991], [0.09, 9.411, 10.033], [3.494, 7.582, 5.486], [4.844, 6.875, 3.244], [3.18, 2.153, 5.007], [10.399, 0.442, 7.419], [0.9, 4.772, 1.143], [2.168, 10.387, 7.089], [2.492, 4.868, 4.824], [9.701, 4.366, 4.412], [6.8, 8.376, 7.277], [4.936, 4.278, 7.532], [5.924, 8.735, 4.838], [9.889, 4.907, 8.195], [5.922, 6.26, 5.566], [5.824, 5.731, 1.02], [2.807, 8.733, 9.581], [7.123, 4.767, 3.261], [0.488, 5.695, 6.292], [8.147, 10.465, 6.249], [7.574, 6.92, 9.17], [1.486, 0.541, 9.639], [10.85, 0.49, 3.716], [3.272, 5.546, 1.67], [1.427, 2.245, 0.466], [2.442, 9.762, 1.02], [1.277, 6.628, 3.086], [4.528, 9.961, 7.558], [6.903, 4.639, 9.08], [3.448, 1.334, 2.022], [6.723, 8.18, 1.824], [6.113, 2.178, 9.592], [8.722, 9.662, 3.62], [9.924, 1.46, 10.463], [7.347, 4.319, 6.546], [8.303, 7.05, 3.915], [1.455, 3.064, 3.155], [10.24, 6.905, 9.608], [8.196, 1.755, 7.897], [3.286, 2.315, 8.037], [8.707, 6.708, 6.437], [0.794, 2.916, 5.595], [9.176, 0.185, 1.746], [7.137, 0.579, 0.374], [9.038, 6.406, 0.84], [9.633, 8.837, 7.682], [6.799, 10.506, 8.937], [4.114, 7.787, 0.769], [8.44, 9.042, 10.896], [10.735, 9.074, 2.111], [1.288, 7.969, 7.511], [1.53, 7.283, 0.574], [5.736, 2.683, 4.087], [2.304, 4.725, 8.001], [4.644, 0.203, 10.414], [9.081, 1.843, 5.535], [4.562, 6.941, 8.151]], "Si": [[8.977, 0.879, 6.805], [6.15, 0.586, 10.009], [2.726, 8.412, 0.205], [4.552, 6.543, 1.688], [0.487, 1.75, 10.039], [2.116, 3.327, 4.666], [10.07, 10.327, 2.868], [5.04, 7.382, 4.789], [3.621, 3.874, 8.409], [0.869, 3.244, 1.648], [6.771, 3.187, 2.995], [1.734, 6.053, 1.67]]}}, "structure_relaxed_by_dft": {"cubic_cell_side_angstrom": 10.902, "positions_angstrom": {"Hf": [[8.749, 5.43, 9.814], [4.586, 1.08, 3.542], [1.545, 6.697, 4.992], [10.421, 6.885, 7.446], [5.922, 3.906, 10.736], [0.824, 3.926, 7.46], [6.069, 10.118, 6.41], [8.151, 5.243, 5.01], [2.922, 0.537, 0.283], [7.616, 6.394, 2.109], [7.397, 9.903, 1.892], [8.559, 1.975, 0.902], [0.554, 9.934, 8.111], [8.101, 8.745, 8.943], [10.253, 8.233, 0.368], [3.306, 8.348, 7.617], [6.283, 6.111, 7.543], [10.131, 2.479, 4.034], [6.588, 2.856, 7.651], [3.502, 0.891, 6.676], [8.692, 8.462, 5.445]], "O": [[4.425, 10.815, 5.142], [5.521, 1.311, 6.964], [8.177, 2.351, 2.99], [5.978, 10.841, 2.793], [10.249, 2.772, 1.867], [10.616, 7.844, 5.303], [4.083, 3.864, 9.953], [8.146, 3.897, 0.206], [6.144, 2.849, 1.526], [0.434, 2.978, 9.102], [0.029, 9.441, 9.944], [3.454, 7.573, 5.454], [4.786, 6.916, 3.228], [3.159, 2.114, 4.928], [10.411, 0.512, 7.332], [0.926, 4.722, 1.081], [2.169, 10.361, 7.008], [2.525, 4.854, 4.807], [9.732, 4.422, 4.281], [7.015, 8.395, 7.151], [4.928, 4.292, 7.531], [5.905, 8.739, 4.896], [10.023, 4.963, 8.29], [5.89, 6.243, 5.528], [5.833, 5.67, 1.042], [2.756, 8.684, 9.505], [7.077, 4.712, 3.265], [0.531, 5.579, 6.28], [8.106, 10.553, 6.152], [7.385, 6.89, 9.222], [1.497, 0.557, 9.538], [10.805, 0.495, 3.795], [3.285, 5.531, 1.649], [1.407, 2.152, 0.487], [2.447, 9.7, 0.993], [1.25, 6.572, 3.051], [4.502, 9.926, 7.574], [6.934, 4.571, 9.041], [3.432, 1.322, 1.97], [6.723, 8.058, 1.827], [6.206, 2.134, 9.624], [8.697, 9.574, 3.658], [9.866, 1.367, 10.449], [7.311, 4.283, 6.501], [8.214, 6.997, 3.932], [1.434, 3.066, 3.141], [9.86, 7.18, 9.434], [8.183, 1.739, 7.899], [2.905, 2.602, 7.739], [8.601, 6.587, 6.5], [0.81, 2.933, 5.598], [9.124, 0.198, 1.828], [7.108, 0.494, 0.407], [9.126, 6.391, 0.825], [9.619, 8.869, 7.516], [6.845, 10.381, 8.915], [4.139, 7.734, 0.688], [8.426, 9.033, 0.065], [10.724, 9.093, 2.121], [1.281, 7.945, 7.43], [1.516, 7.241, 0.531], [5.736, 2.593, 4.115], [2.332, 4.998, 8.196], [4.625, 0.21, 10.292], [9.036, 1.994, 5.541], [4.635, 6.988, 8.051]], "Si": [[8.973, 0.945, 6.748], [6.177, 0.518, 9.97], [2.737, 8.357, 0.158], [4.574, 6.532, 1.675], [0.454, 1.709, 10.017], [2.112, 3.32, 4.645], [10.029, 10.299, 2.938], [5.013, 7.387, 4.776], [3.585, 3.983, 8.39], [0.863, 3.206, 1.623], [6.755, 3.125, 3.018], [1.738, 6.007, 1.639]]}}, "run_times": ["melt and quench on the learned potential PET-MAD-S 1.6 (with VASP's single points, to correct its pressure), 6 runs (99 to 102 atoms): 6,212 to 6,735 s each on 4 vCPUs (AMD EPYC).", "r²SCAN+rVV10 relaxation in VASP, 6 runs (99 to 102 atoms): 261 to 898 s each on 16 vCPUs (AMD EPYC, Intel Xeon).", "r²SCAN response to a field in VASP, 4 runs (99 to 102 atoms): 1,062 to 1,777 s each on 16 vCPUs (AMD EPYC).", "r²SCAN+rVV10 force constants in VASP, 4 runs (99 to 102 atoms): 595 to 859 s each on 16 vCPUs (AMD EPYC, Intel Xeon).", "r²SCAN+rVV10 elastic constants in VASP, 6 runs (99 to 102 atoms): 763 to 1,126 s each on 16 vCPUs (AMD EPYC, Intel Xeon).", "HSE06 levels in VASP, 4 runs (99 to 102 atoms): 181 to 323 s each on 16 vCPUs (AMD EPYC).", "r²SCAN optical spectrum in VASP, 4 runs (99 to 102 atoms): 579 to 737 s each on 16 vCPUs (AMD EPYC)."]}